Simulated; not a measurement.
{"formula": "K4TlCl5", "space_group": "Immm", "property": "refractive index and optical absorption", "method": {"name": "r²SCAN+rVV10 by independent particles, moved to HSE06's gap, without excitons, local fields, phonons or spin–orbit coupling", "program": "dft", "known_error": "In our tests on 54 crystals with direct gaps over 1.2 eV, it missed the refractive index measured below the gap by 3% on average, while Abbe numbers were about a quarter too high, and absorption near the edge was often only half the measured."}, "notes": ["If p, d or f levels of Tl form a band edge, spin–orbit coupling mixes them, which can brighten a weak or forbidden transition, though not one that parity forbids, and can shrink the spread between polarisations.", "The onsets share the error of HSE06's gap. In our tests on ten halides of Tl or Pb, HSE06 without spin–orbit coupling missed the measured gap by 0.3 eV on average, either way.", "In our tests on five halides of Tl or Pb, HSE06's gap with the coupling was 0.4 to 1.0 eV narrower than the measured one.", "Coordinates of k are in the reciprocal axes of the conventional cell.", "The remaining notes are on the crystal's structure and ground state.", "Without spin–orbit coupling, the gap in r²SCAN+rVV10 of a halide of Tl or Pb is typically about 10% too narrow.", "With spin–orbit coupling a gap in r²SCAN+rVV10 is usually too narrow, so it needn't be nearer the real one than the gap without."], "caution": "Some of these results are doubtful; see the notes after them.", "structure": {"cell": {"a": 4.417, "b": 6.261, "c": 22.201}, "sites": [["K", "4i", 0, 0, 0.2019], ["K", "4i", 0, 0, 0.4002], ["Tl", "2a", 0, 0, 0], ["Cl", "2d", 0.5, 0, 0.5], ["Cl", "4j", 0.5, 0, 0.1039], ["Cl", "4j", 0.5, 0, 0.301]], "relaxed_in": "r²SCAN+rVV10", "starting_structure": "a calculated one from the Alexandria database"}, "values": {"refractive_index_at_long_wavelengths": 1.67, "electronic_permittivity": 2.79, "refractive_index_at_589_nm": 1.7, "refractive_index_at_589_nm_by_polarisation": {"along a": 1.69, "along b": 1.72, "along c": 1.69}, "birefringence_at_long_wavelengths": 0.024, "birefringence_at_589_nm": 0.031, "abbe_number": 30, "onset_of_direct_absorption_at_1_per_μm_eV": 4.87, "onset_above_band_gap_eV": 0.06, "onset_of_direct_absorption_at_10_per_μm_eV": 4.92, "direct_absorption_at_589_nm_per_μm": 0, "efficiency_of_an_ideal_solar_cell_0.5_μm_thick_by_direct_absorption_percent": 0.0}, "ground_state": {"method": "r²SCAN+rVV10", "program": "dft", "energy_above_hull_meV_per_atom": 8, "magnetic_order": "none"}, "notes_on_the_results": {"notes": ["Every transition is moved up by 0.58 eV, which makes the least direct gap 4.87 eV, as in HSE06. The band gap in HSE06 is 4.81 eV, and without phonons nothing is absorbed between the two.", "The transition across r²SCAN+rVV10's least direct gap, at the zone-boundary point k = (0.5, 0.5, 0), is weak: its Kane energy 2|p|²/m is 0.58 eV, as a mean over polarisations (1.7 along a, 0.00 along b and 0.00 along c). The first transition at that point whose mean Kane energy is 1 eV or more lies 0.41 eV higher. But absorption is strong just above that gap, so the transition across the least direct gap doesn't describe the edge.", "Some polarisation reaches 1 per μm at 4.87 eV, and at 5.10 eV all of them do, a spread of 0.23 eV. By axis, it is first reached at 4.87 eV along a, 4.87 eV along b and 5.10 eV along c.", "Up to 12 eV, the mean ε₂, smoothed by 0.1 eV, has peaks of 1.4 at 5.3 eV, 3.0 at 6.7 eV and 2.8 at 9.2 eV.", "Spin–orbit coupling, which is left out, narrows the least direct gap by 0.44 eV, and may move the onsets by as much."]}, "run_times": {"this_property": ["HSE06 single point with band energies (10 atoms, 15 k-points, bands at 7 k-points): 19 s on 16 vCPUs (Intel Xeon).", "r²SCAN+rVV10 single point with independent-particle optics (10 atoms, 64 k-points, 96 bands, k·p interpolation between the k-points): 68 s on 4 vCPUs (Intel Xeon).", "r²SCAN+rVV10 single point with independent-particle optics (10 atoms, 64 k-points, 1 k-point for the optics, 27 empty bands): 31 s on 4 vCPUs (Intel Xeon).", "Together these used 12 vCPU-minutes."]}}